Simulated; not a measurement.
{"formula": "WB2", "space_group": "P6_3/mmc", "property": "dilute substitutional solute", "of": {"solute": "Al"}, "method": {"name": "r²SCAN supercell, relaxed in a fixed cell and corrected for its strain", "program": "dft", "known_error": "In pure non-magnetic metals, plain r²SCAN missed 22 measured heats of solution by 0.13 eV on average and up to 0.5, 32 changes of volume by 0.6 Å³ and up to 3.8, with transition metals' the worst, and 18 bindings with a vacancy by 0.07 eV and up to 0.2, and all three heats at saturation were 0.3 to 0.7 eV too high; no compound was checked."}, "notes": ["One atom of Al took the place of one of W or B in a supercell of 108 atoms that repeats every 9.0 Å, and the atoms were relaxed in the fixed cell. Each of four unlike sites was calculated.", "An element's sites are numbered in the order in which the structure lists them.", "The values leave out spin–orbit coupling.", "The remaining notes are on the crystal's structure and ground state.", "A real form can lie above another if it is made at high pressure or temperature. DFT can also misrank two forms, as r²SCAN puts rutile above anatase, and hcp Co above bcc."], "values": {"replaces": "W", "heat_of_solution_from_its_element_eV": 0.77, "chemical_potential_of_the_replaced_atom_for_that_heat_from_its_element_eV": -0.51, "heat_of_solution_at_saturation_eV": 0.99, "change_of_volume_Å3_per_solute_atom": -0.8}, "structure": {"cell": {"a": 3.01, "c": 13.971}, "sites": [["W", "4f", "1/3", "2/3", 0.6354], ["B", "2b", 0, 0, 0.25], ["B", "2c", "1/3", "2/3", 0.25], ["B", "4f", "1/3", "2/3", 0.0232]], "relaxed_in": "r²SCAN", "starting_structure": "a measured one from the Crystallography Open Database"}, "ground_state": {"method": "r²SCAN", "program": "dft", "energy_above_hull_meV_per_atom": 34, "magnetic_order": "none"}, "notes_on_the_results": {"notes": ["Its heat of solution on W is 0.77 eV, counted from fcc Al (space group Fm-3m). That is for the growth of the host that favours the solute most, with a chemical potential, counted from the element at 0 K, of −0.51 eV for W, in equilibrium with solid WB₃ (structure by analogy) and solid WB from the Materials Project. The heat would be 2.55 eV on B3, 4.48 eV on B1 and 4.81 eV on B2, in the growth that favours each. At saturation the heat on W is 0.99 eV, with chemical potentials, counted from the elements at 0 K, of −0.22 eV for Al and −0.51 eV for W, in equilibrium with solid WB₃ (structure by analogy), solid WB from the Materials Project and solid WAlB from the Materials Project. That heat depends on how stable solid WB₃ really is, for which only a predicted structure was used. The higher the heat at saturation, the less dissolves.", "With the Al on W, relaxing moves the nearest atoms: 10 B by 0.01 Å inwards on average. The Al ends 0.13 Å off the site, and as nearest neighbours has 10 B at 2.07 to 2.45 Å. By the cell's stress and the host's bulk modulus, each atom of Al would shrink the crystal by 0.8 Å³, or 8% of a mean atom's volume. This state has no moments, and no run started with one on the solute.", "On B3 the Al would change the volume by +8.8 Å³, and has 3 B at 2.06 Å and 4 W at 2.36 to 2.44 Å. On B1 it would change the volume by +10.6 Å³, and has 3 B at 1.92 Å. On B2 it would change the volume by +11.0 Å³, and has 3 B at 1.92 Å.", "No site between the atoms was calculated. Each cell was relaxed again after the Al had been pushed 0.3 Å off its place, so that no symmetry could hold it. That gained no more than 0.02 eV. A lower form may still have been missed. Zero-point motion and the entropy of vibrations are left out.", "The remaining notes are on the crystal's structure and ground state.", "The crystal lies 34 meV per atom above another structure of this formula, one from our own calculations in space group P6_3/mmc too but with its atoms arranged differently."]}, "run_times": {"this_property": ["Choice of a supercell: 2 s on 16 vCPUs (AMD EPYC).", "r²SCAN single point (12 atoms, 2,205 k-points): 9 s on 16 vCPUs (AMD EPYC).", "r²SCAN single point, 10 runs: from 7 s (12 atoms, 2,205 k-points) to 2.6 min (108 atoms, 245 k-points) on 16 vCPUs (AMD EPYC), summing to 13 min.", "r²SCAN relaxation in a fixed cell, 12 runs (108 atoms, 18 k-points): from 30 s (4 steps) to 98 s (6 steps) on 16 vCPUs (AMD EPYC), summing to 11 min.", "Together these used 6.5 vCPU-hours.", "Its runs, timed or not, include those on the perfect crystal, but not any shared ones behind its elements' energies and its competing phases."]}}